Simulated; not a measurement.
{"formula": "Mg3ZnAl3Ge2", "space_group": "P-62m", "property": "orbital make-up of the electronic states", "method": {"name": "r²SCAN, with Löwdin's projections of the states", "program": "our DFT code", "known_error": "In our tests on 61 crystals, our DFT code and VASP agreed within 0.05 eV on a centre and 1 point on a share nine times in ten, but another choice of orbitals often changes a share by 10 to 60% of itself, and typically moves a centre by 0.1 eV, or by 0.3 for an early metal's d and 0.7 for a metal's p."}, "notes": ["Our DFT code projects the states on free atoms' orbitals, made orthogonal by Löwdin's method, and our own script averages over energy, so counts and shares are approximate.", "A shell's centre is the mean energy of the middle 80% of its filled states, over all its element's atoms, and its marks are the means around their 10% and 90% points. Its count includes its share of the bonds, so a formally empty shell has one too.", "In our tests against measurement (in arXiv:1505.05245 and arXiv:2007.11150), r²SCAN put the d states of Zn and Cd 1.6 to 3.2 eV too high.", "Energies are from the Fermi level, and states are counted down to −17 eV. A shell may have gaps between its marks, so its centre is a mean and needn't be a level. Weight in a distant band can pull a mark far out, and the centre too.", "Densities of states are of both spins, and are converged to about 5%, except beside narrow peaks and in dips. Those at the Fermi level are averaged over about 0.1 eV, so beside a steep edge they take in its tail."], "caution": "Some of these results are doubtful; see the notes after them.", "structure": {"cell": {"a": 6.728, "c": 4.099}, "sites": [["Mg", "3f", 0.4089, 0, 0], ["Zn", "1a", 0, 0, 0], ["Al", "3g", 0.7555, 0, 0.5], ["Ge", "2d", "1/3", "2/3", 0.5]], "relaxed_in": "r²SCAN", "starting_structure": "a calculated one from the Alexandria database"}, "values": {"filled_shells": {"Zn 3d": {"electrons_per_atom": 9.9, "centre_eV": -8.2, "lower_mark_eV": -8.4, "upper_mark_eV": -8.1}, "Al 3p": {"electrons_per_atom": 2.6, "centre_eV": -4.31, "lower_mark_eV": -9.4, "upper_mark_eV": -1.1}, "Ge 4s": {"electrons_per_atom": 1.5, "centre_eV": -9.02, "lower_mark_eV": -11.0, "upper_mark_eV": -3.4}, "Ge 4p": {"electrons_per_atom": 3.7, "centre_eV": -3.41, "lower_mark_eV": -6.5, "upper_mark_eV": -1.0}}, "states_at_the_fermi_level_per_eV_per_atom": 0.23, "mean_states_per_eV_per_atom_in_ranges_from_the_fermi_level": {"−1.5 to 0 eV": 0.27, "−0.3 to 0 eV": 0.21, "0 to 0.3 eV": 0.26, "0 to 1.5 eV": 0.32}, "shares_at_the_fermi_level_percent": {"Al 3p": 29, "Ge 4p": 21, "Ge 4s": 3, "Zn 3d": 1, "the rest": 47}, "states_at_the_fermi_level_per_eV_per_atom_of_its_element": {"Zn 3d": 0.016, "Al 3p": 0.2, "Ge 4s": 0.033, "Ge 4p": 0.22}}, "ground_state": {"method": "r²SCAN", "program": "our DFT code", "energy_above_hull_meV_per_atom": 57, "magnetic_order": "none"}, "notes_on_the_results": {"notes": ["Within 1.5 eV of the Fermi level the density of states, per eV and atom and averaged over about 0.1 eV, is highest (0.41) at the lower end of that range. Within 1.5 eV of the Fermi level it is lowest (0.19) at −0.85 eV.", "The rest of the states lies in shells that aren't named, such as most elements' outer s, or in no orbital, as between the atoms. At the Fermi level it is so large that the named shells are a poor description. Most metals' empty p shells aren't projected on, so their neighbours' counts and shares take in part of that weight."]}, "run_times": {"this_property": ["Our DFT code, r²SCAN single point with density of states (9 atoms, 324 k-points, 1,936-point k-mesh for the density of states): 44 s on 4 vCPUs (AMD EPYC)."]}}